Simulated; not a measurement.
{"formula": "HfZr2Sn4Sb2", "space_group": "C2", "property": "Mössbauer parameters", "of": {"nucleus": "119Sn"}, "method": {"name": "r²SCAN", "program": "dft", "known_error": "In our tests its isomer shifts missed 27 measured ones by 0.12 mm/s on average, and its splittings were typically a quarter off, and too large for tin(II)."}, "notes": ["The parameters are for atoms at rest. Velocities are for the γ ray of 23.87 keV. The splitting has the sign of eQVzz, for the excited level's tabulated quadrupole moment Q of −132 mb (Stone, IAEA, INDC(NDS)-0833, 2021). A site's number counts its element's sites in the structure's order.", "The isomer shift is against CaSnO₃ or SnO₂, from the density at the nucleus by a straight line that is fitted to the measured shifts of 27 sites. How well it ranks similar crystals hasn't been tested.", "Spin–orbit coupling is left out, which can move the gradients at and beside Hf, Sn and Sb. In our tests it moved some heavy elements' by next to nothing, and Bi's in Bi₂Se₃ by over half.", "Where the asymmetry is near 1, the signs and Vzz's axis say little.", "The remaining notes are on the crystal's structure and ground state.", "r²SCAN puts grey tin, the reference for Sn, about 0.1 eV per atom too far below white tin, the metal (against the real difference in Mehl et al., arXiv:2010.07168). So a metal's formation energy can be about 0.1 eV too high for each Sn atom, as our fit to measured intermetallics also finds, with a wide scatter. That changes its energy above the hull only where elemental Sn is a competing phase."], "structure": {"cell": {"a": 5.547, "b": 9.64, "c": 7.617, "beta": 90.35}, "sites": [["Hf", "2a", 0, 0, 0], ["Zr", "4c", 0.2424, 0.2407, 0.6628], ["Sn", "2a", 0, 0.3305, 0], ["Sn", "2a", 0, 0.6678, 0], ["Sn", "4c", 0.2449, 0.9075, 0.6701], ["Sb", "4c", 0.2455, 0.574, 0.668]], "relaxed_in": "r²SCAN", "starting_structure": "a calculated one, made by putting other elements into a structure from the Materials Project or the Crystallography Open Database and relaxing it with the learned potential PET-OMat"}, "values": {"sites": {"Sn1": {"isomer_shift_mm_per_s": 1.99, "quadrupole_splitting_mm_per_s": 0.98, "Vzz_1e21_V_per_m2": -10.7, "asymmetry": 0.82, "Vzz_axis": "at 62° to its shortest bond (to Sn)"}, "Sn2": {"isomer_shift_mm_per_s": 2.06, "quadrupole_splitting_mm_per_s": 1.38, "Vzz_1e21_V_per_m2": -14.9, "asymmetry": 0.88, "Vzz_axis": "at 18° to its shortest bond (to Zr)"}, "Sn3": {"isomer_shift_mm_per_s": 2.08, "quadrupole_splitting_mm_per_s": 1.35, "Vzz_1e21_V_per_m2": -15.6, "asymmetry": 0.53, "Vzz_axis": "at 69° to its shortest bond (to Sn)"}}, "mean_isomer_shift_mm_per_s": 2.06}, "ground_state": {"method": "r²SCAN", "program": "dft", "energy_above_hull_meV_per_atom": 37, "magnetic_order": "none"}, "notes_on_the_results": {"notes": ["By Löwdin's projections, Sn1's valence shell holds 1.39 s and 2.75 p electrons, of which the p orbital along the axis of Vzz holds 0.99 electrons, and the two across it 0.88 each on average; Sn2's valence shell holds 1.42 s and 2.67 p electrons, of which the p orbital along the axis of Vzz holds 1.00 electrons, and the two across it 0.84 each on average; Sn3's valence shell holds 1.44 s and 2.73 p electrons, of which the p orbital along the axis of Vzz holds 1.02 electrons, and the two across it 0.85 each on average. These counts move charge from anions to cations, so they compare only between sites with like neighbours, and to about 0.03 electron. In our tests an imbalance of under 0.2 electron followed the gradient poorly. In a few test crystals an s electron was worth about +3.6 mm/s of shift, and a p electron −0.4."]}, "run_times": {"this_property": ["r²SCAN single point with electric field gradients, 2 runs (9 atoms): 39 s (1,008 k-points) and 61 s (1,920 k-points) on 16 vCPUs.", "r²SCAN single point (9 atoms, 486 k-points): 29 s on 16 vCPUs (AMD EPYC).", "Together these used 34 vCPU-minutes."]}}